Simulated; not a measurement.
{"formula": "Ba3Fe3TaSi2O14", "space_group": "P321", "property": "electronic permittivity and Born charges", "method": {"name": "HSE06 perturbation theory, with the ions held, on the structure from r²SCAN+U (U = 2.5 eV on Fe), in its magnetic order and averaged over that order's domains", "program": "dft", "known_error": "In our tests of HSE06 on 15 magnetic insulators, beside four in which it gave no value or didn't finish, the electronic permittivity was typically 6% from the measured one, and no crystal's mean error was much over 10%, except in two compounds of Eu, whose values were 20 and 51% too high."}, "notes": ["The indices and the reflectance, at normal incidence, hold well below the gap and above the vibrations, and the polarisability is by Clausius and Mossotti's relation. A single permittivity is a mean over directions, and the single index and the reflectance follow from the mean electronic permittivity. The principal indices are listed lowest first, and the birefringence is their spread.", "Tensors have x along a and y in the plane of a and b, and a Born tensor is that of the atom at its site's listed position, with a row for each direction of the field. An element's sites are numbered in the structure's order.", "The structure's stability wasn't tested in HSE06.", "The values leave out spin–orbit coupling.", "The remaining notes are on the crystal's structure and ground state.", "In our tests on oxides, the gap in r²SCAN with a U missed measured ones by 0.5 eV on average, and was about as often too wide as too narrow.", "r²SCAN+U can choose the wrong magnetic order, or give one to a crystal that really has none."], "caution": "The crystal's structure or ground state is in some doubt; see the notes after the results.", "values": {"electronic_permittivity": 3.53, "refractive_index": 1.88, "principal_refractive_indices": [1.853, 1.853, 1.927], "birefringence": 0.074, "reflectance_below_the_gap": 0.093, "electronic_polarisability_Å3_per_formula_unit": 36.5, "electronic_permittivity_tensor": [[3.44, 0, 0], [0, 3.44, 0], [0, 0, 3.71]], "born_charges_e": [{"site": "Ba", "mean": 2.76, "tensor": [[3.05, 0, 0], [0, 2.62, -0.04], [0, 0.08, 2.59]]}, {"site": "Fe", "mean": 3.2, "tensor": [[3.25, 0, 0], [0, 2.77, -0.2], [0, 0.61, 3.59]]}, {"site": "Ta", "mean": 6.65, "tensor": [[5.67, 0, 0], [0, 5.67, 0], [0, 0, 8.62]]}, {"site": "Si", "mean": 3.44, "tensor": [[3.7, 0.07, 0], [-0.07, 3.7, 0], [0, 0, 2.91]]}, {"site": "O1", "mean": -1.96, "tensor": [[-1.83, 0.02, 0], [-0.02, -1.83, 0], [0, 0, -2.2]]}, {"site": "O2", "mean": -2.46, "tensor": [[-1.69, -0.1, -0.68], [-0.03, -2.5, -0.92], [-0.8, -1.16, -3.17]]}, {"site": "O3", "mean": -2.13, "tensor": [[-3.17, 0.35, -0.04], [0.47, -1.61, 0.14], [0.01, 0.11, -1.59]]}]}, "structure": {"cell": {"a": 8.58, "c": 5.248}, "sites": [["Ba", "3e", 0.4321, 0, 0], ["Fe", "3f", 0.7477, 0, 0.5], ["Ta", "1a", 0, 0, 0], ["Si", "2d", "1/3", "2/3", 0.5231], ["O", "2d", "1/3", "2/3", 0.2187], ["O", "6g", 0.101, 0.2158, 0.2233], ["O", "6g", 0.177, 0.7017, 0.6473]], "relaxed_in": "r²SCAN+U (U = 2.5 eV on Fe)", "starting_structure": "a calculated one from the Materials Project"}, "ground_state": {"method": "r²SCAN+U", "program": "dft", "energy_above_hull_meV_per_atom": 0, "magnetic_order": "ferrimagnetic", "kind_of_order_is_decided_in_this_method": false}, "notes_on_the_results": {"notes": ["The remaining notes are on the crystal's structure and ground state.", "The magnetic order is undecided, since most of the net moment is that of Fe spins, alone or in chains or layers, on which the other spins' couplings largely cancel, and no order was obtained that differs only in that these alternate.", "A non-collinear magnetic order, of which none was calculated, is likely to be lower."]}, "run_times": {"this_property": ["HSE06 single point (23 atoms, 9 k-points, spin-polarised): 36 s on 16 vCPUs (AMD EPYC).", "HSE06 DFPT permittivity and Born charges with their ground state (23 atoms, 9 k-points, spin-polarised): 6.3 min on 32 vCPUs (AMD EPYC).", "Together these used 3.5 vCPU-hours."]}}